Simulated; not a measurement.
{"formula": "Rb6Sn2S7", "space_group": "P2_12_12_1", "property": "orbital make-up of the electronic states", "method": {"name": "r²SCAN+rVV10, with Löwdin's projections of the states", "program": "our DFT code", "known_error": "In our tests on 61 crystals, our DFT code and VASP agreed within 0.05 eV on a centre and 1 point on a share nine times in ten, but another choice of orbitals often changes a share by 10 to 60% of itself, and typically moves a centre by 0.1 eV, or by 0.3 for an early metal's d and 0.7 for a metal's p."}, "notes": ["Our DFT code projects the states on free atoms' orbitals, made orthogonal by Löwdin's method, and our own script averages over energy, so counts and shares are approximate.", "A shell's centre is the mean energy of the middle 80% of its filled states, over all its element's atoms, and its marks are the means around their 10% and 90% points. Its count includes its share of the bonds, so a formally empty shell has one too.", "Energies are from the valence-band top, and states are counted down to −17 eV. A shell may have gaps between its marks, so its centre is a mean and needn't be a level. Weight in a distant band can pull a mark far out, and the centre too.", "The shares of the highest filled and the lowest empty state are means over any states that are degenerate with them. Those within 0.3 eV can differ, since a flatter band nearby can outweigh that state.", "These states are calculated without spin–orbit coupling, which would split Rb 4p and Sn 5p.", "The remaining notes are on the crystal's structure and ground state.", "The gap in r²SCAN+rVV10 is typically 20 to 30% too narrow, by our tests."], "caution": "Some of these results are doubtful; see the notes after them.", "structure": {"cell": {"a": 9.849, "b": 13.446, "c": 14.83}, "sites": [["Rb", "4a", 0.0277, 0.1656, 0.1898], ["Rb", "4a", 0.0674, 0.8169, 0.8817], ["Rb", "4a", 0.1414, 0.656, 0.6432], ["Rb", "4a", 0.154, 0.568, 0.0868], ["Rb", "4a", 0.2251, 0.8701, 0.4315], ["Rb", "4a", 0.245, 0.1177, 0.6202], ["Sn", "4a", 0.0754, 0.3924, 0.862], ["Sn", "4a", 0.1194, 0.3966, 0.3801], ["S", "4a", 0.0223, 0.5053, 0.4897], ["S", "4a", 0.021, 0.417, 0.2366], ["S", "4a", 0.0937, 0.3245, 0.0083], ["S", "4a", 0.107, 0.229, 0.433], ["S", "4a", 0.1317, 0.5729, 0.8621], ["S", "4a", 0.1569, 0.8993, 0.6801], ["S", "4a", 0.2034, 0.2992, 0.7565]], "relaxed_in": "r²SCAN+rVV10", "starting_structure": "a calculated one from the Materials Project"}, "values": {"filled_shells": {"Rb 4p": {"electrons_per_atom": 6.0, "centre_eV": -10.02, "lower_mark_eV": -10.4, "upper_mark_eV": -9.7}, "Sn 5s": {"electrons_per_atom": 1.1, "centre_eV": -7.72, "lower_mark_eV": -12.6, "upper_mark_eV": -5.3}, "Sn 5p": {"electrons_per_atom": 2.1, "centre_eV": null, "lower_mark_eV": null, "upper_mark_eV": -2.0}, "S 3p": {"electrons_per_atom": 5.0, "centre_eV": -1.05, "lower_mark_eV": -3.4, "upper_mark_eV": -0.2}}, "shares_within_0.3_eV_of_the_valence_band_top_percent": {"S 3p": 96, "the rest": 3}, "shares_within_0.3_eV_of_the_conduction_band_bottom_percent": {"S 3p": 32, "Sn 5s": 19, "Sn 5p": 3, "the rest": 46}, "shares_of_the_highest_filled_state_percent": {"S 3p": 97, "the rest": 3}, "shares_of_the_lowest_empty_state_percent": {"S 3p": 26, "Sn 5s": 16, "Sn 5p": 2, "the rest": 56}}, "ground_state": {"method": "r²SCAN+rVV10", "program": "our DFT code", "energy_above_hull_meV_per_atom": 0, "magnetic_order": "none"}, "notes_on_the_results": {"notes": ["Part of Sn 5p lies far down, among the s bands, which pull its lower mark down to −11.4 eV, and can pull its centre too, which comes out at −4.95 eV, so neither is given as a value.", "The highest energy at which Rb 4p holds most of the states is −9.56 eV, and the next band begins 3.50 eV above that.", "The rest of the states lies in shells that aren't named, such as most elements' outer s, or in no orbital, as between the atoms. At the conduction-band bottom it is so large that the named shells are a poor description. Most metals' empty p shells aren't projected on, so their neighbours' counts and shares take in part of that weight."]}, "run_times": {"this_property": ["Our DFT code, r²SCAN+rVV10 single point with density of states (60 atoms, 3×3×3 k-mesh, 120-point k-mesh for the density of states): 26 min on 16 vCPUs (Intel Xeon)."]}}